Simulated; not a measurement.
{"formula": "CrGeSe3", "space_group": "R-3", "property": "refractive index and optical absorption", "method": {"name": "r²SCAN+rVV10 by independent particles, moved to HSE06's gap, without excitons, local fields, phonons or spin–orbit coupling", "program": "dft", "known_error": "We have no test on magnets, and in our tests on 54 other crystals with direct gaps over 1.2 eV, it missed the refractive index measured below the gap by 3% on average."}, "notes": ["In a magnet one shift for all transitions is crude, and those within an ion's own shell, which colour many such crystals, are missing. Local fields would lower the index and the absorption most for light polarised perpendicular to its layers. In our tests on four layered semiconductors, that index less the one within the layers was 0.2 to 0.6 too high, so a large birefringence may be half the real one, and a small one many times too small or of the wrong sign.", "HSE06 can open a false gap in a magnetic chalcogenide, pnictide or intermetallic compound of V, Cr, Fe, Co or Ni that is really a metal, or make a real gap far too wide: in one of our tests three times the measured one.", "The onsets share the error of HSE06's gap. In our tests on 44 magnetic insulators of 3d metals, HSE06 missed the measured gap, mostly an edge of absorption, by 0.7 eV on average, and was usually too wide.", "Coordinates of k are in the reciprocal axes of the conventional cell.", "The remaining notes are on the crystal's structure and ground state.", "Without a U, the gap in r²SCAN+rVV10 of a compound with moments on an open d shell can be several times too narrow.", "r²SCAN+rVV10 can choose the wrong magnetic order, or give one to a crystal that really has none."], "caution": "Some of these results are doubtful; see the notes after them.", "structure": {"cell": {"a": 6.327, "c": 19.471}, "sites": [["Cr", "6c", 0, 0, 0.1661], ["Ge", "6c", 0, 0, 0.4401], ["Se", "18f", 0.0022, 0.3693, 0.4169]], "relaxed_in": "r²SCAN+rVV10", "starting_structure": "a guess, made by putting other elements into another crystal's structure, and relaxing or resizing it with learned potentials"}, "values": {"refractive_index_at_long_wavelengths": 3.04, "electronic_permittivity": 9.23, "refractive_index_at_589_nm": 3.7, "refractive_index_at_589_nm_by_polarisation": {"across c": 3.9, "along c": 3.29}, "birefringence_at_long_wavelengths": 0.394, "birefringence_at_589_nm": 0.613, "abbe_number": null, "onset_of_direct_absorption_at_1_per_μm_eV": 1.94, "onset_above_band_gap_eV": 0.36, "onset_of_direct_absorption_at_10_per_μm_eV": 2.31, "direct_absorption_at_589_nm_per_μm": 3.9, "efficiency_of_an_ideal_solar_cell_0.5_μm_thick_by_direct_absorption_percent": 18.4}, "ground_state": {"method": "r²SCAN+rVV10", "program": "dft", "energy_above_hull_meV_per_atom": 0, "magnetic_order": "ferromagnetic"}, "notes_on_the_results": {"notes": ["Every transition is moved up by 0.67 eV, which makes the least direct gap 1.92 eV, as in HSE06. The band gap in HSE06 is 1.58 eV, and without phonons nothing is absorbed between the two.", "The transition across r²SCAN+rVV10's least direct gap, at a point near k = (0.17, 0.18, 1.2), is weak: its Kane energy 2|p|²/m is 0.28 eV, as a mean over polarisations (0.03 across c and 0.77 along c). The first transition at that point whose mean Kane energy is 1 eV or more lies 1.31 eV higher.", "Some polarisation reaches 1 per μm at 1.92 eV, and at 2.07 eV all of them do, a spread of 0.15 eV. By axis, it is first reached at 2.07 eV across c and 1.92 eV along c.", "Up to 9 eV, the mean ε₂, smoothed, has peaks of 9.7 at 3.4 eV, 11 at 4.0 eV and 10 at 5.3 eV.", "Light of 589 nm lies above the direct gap, so the index there is the real part of a complex one, which we haven't tested and which can change fast with the wavelength. The mean index rises by 0.2156 from 656 to 486 nm, for an Abbe number of 12.6, which doesn't count, since the crystal absorbs at or near those wavelengths.", "Sunlight (AM1.5G) offers 26.2 mA/cm² above the band gap of 1.58 eV, of which a film 500 nm thick on a mirror, with no reflection at its front, absorbs 15.8 by direct transitions. With only the radiative loss of a perfect absorber with that gap, a film's efficiency would be 18.4%. With so indirect a gap a real film also absorbs with a phonon's help, as silicon does, and could be far more efficient."]}, "run_times": {"this_property": ["HSE06 single point with band energies (10 atoms, 50 k-points, bands at 5 k-points, spin-polarised): 53 s on 16 vCPUs (AMD EPYC).", "PBEsol+U single point (10 atoms, 16 k-points, spin-polarised): 9 s on 4 vCPUs (AMD EPYC).", "HSE06 single point (10 atoms, 50 k-points, spin-polarised): 81 s on 16 vCPUs (AMD EPYC).", "r²SCAN+rVV10 single point with independent-particle optics, 2 runs (10 atoms, 256 k-points, spin-polarised): 33 s (1 k-point for the optics, 25 empty bands) and 11 min (53 empty bands) on 16 vCPUs (AMD EPYC).", "Together these used 3.7 vCPU-hours."]}}